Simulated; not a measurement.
{"formula": "Cr3TeI7", "space_group": "P3m1", "property": "orbital make-up of the electronic states", "method": {"name": "r²SCAN+U+rVV10 (U = 1 eV on Cr), with Löwdin's projections of the states", "program": "our DFT code", "known_error": "In our tests on eleven compounds of Cr to Ni, VASP's U, which acts on other orbitals than our DFT code's, gave the d states 1 to 9 points more of the valence edge, in one made the lowest empty state another band's, and moved the d states' centre up by up to 0.4 eV and the anion's p down by up to 0.6 in the five where those were compared, while another choice of orbitals often changes a share by 10 to 60% of itself."}, "notes": ["Our DFT code projects the states on free atoms' orbitals, made orthogonal by Löwdin's method, and our own script averages over energy, so counts and shares are approximate.", "A shell's centre is the mean energy of the middle 80% of its filled states, over all its element's atoms, and its marks are the means around their 10% and 90% points. Its count includes its share of the bonds, so a formally empty shell has one too.", "Energies are from the valence-band top, and states are counted down to −17 eV. A shell may have gaps between its marks, so its centre is a mean and needn't be a level. Weight in a distant band can pull a mark far out, and the centre too.", "The U lowers the filled states of the shell that it acts on and raises the empty ones, so these figures depend on its size.", "The shares of the highest filled and the lowest empty state are means over any states that are degenerate with them. Those within 0.3 eV can differ, since a flatter band nearby can outweigh that state.", "The rest of the states lies in shells that aren't named, such as most elements' outer s, or in no orbital, as between the atoms. Most metals' empty p shells aren't projected on, so their neighbours' counts and shares take in part of that weight.", "These states are calculated without spin–orbit coupling, which would split I 5p and Te 5p.", "The remaining notes are on the crystal's structure and ground state.", "In our tests on five chlorides and bromides, the gap in r²SCAN with a U was up to 1.5 eV too narrow.", "With spin–orbit coupling a gap in r²SCAN+U+rVV10 is usually too narrow, so it needn't be nearer the real one than the gap without.", "r²SCAN+U+rVV10 can choose the wrong magnetic order, or give one to a crystal that really has none."], "structure": {"cell": {"a": 7.957, "c": 6.552}, "sites": [["Cr", "3d", 0.165, 0.835, 0], ["Te", "1a", 0, 0, 0.2286], ["I", "1b", "1/3", "2/3", 0.7512], ["I", "3d", 0.4967, 0.5033, 0.2355], ["I", "3d", 0.8376, 0.1624, 0.7608]], "relaxed_in": "r²SCAN+U+rVV10 (U = 1 eV on Cr)", "starting_structure": "a calculated one, made by putting other elements into a structure from the Materials Project or the Crystallography Open Database and relaxing it with the learned potential PET-OMat"}, "values": {"filled_shells": {"Cr 3d": {"electrons_per_atom": 4.7, "centre_eV": -2.46, "lower_mark_eV": -4.0, "upper_mark_eV": -1.3}, "Te 5s": {"electrons_per_atom": 1.9, "centre_eV": -10.47, "lower_mark_eV": -10.8, "upper_mark_eV": -7.9}, "Te 5p": {"electrons_per_atom": 4.3, "centre_eV": -1.94, "lower_mark_eV": -4.0, "upper_mark_eV": -0.6}, "I 5p": {"electrons_per_atom": 5.3, "centre_eV": -2.33, "lower_mark_eV": -4.1, "upper_mark_eV": -0.5}}, "shares_within_0.3_eV_of_the_valence_band_top_percent": {"I 5p": 80, "Te 5p": 11, "Cr 3d": 8, "the rest": 1}, "shares_within_0.3_eV_of_the_conduction_band_bottom_percent": {"Cr 3d": 51, "I 5p": 33, "Te 5p": 10, "the rest": 5}, "shares_of_the_highest_filled_state_percent": {"I 5p": 76, "Te 5p": 12, "Cr 3d": 9, "Te 5s": 1, "the rest": 1}, "shares_of_the_lowest_empty_state_percent": {"Cr 3d": 57, "I 5p": 30, "Te 5p": 8, "the rest": 5}, "other_spins_edge_below_the_valence_band_top_eV": 0.12, "other_spins_edge_above_the_conduction_band_bottom_eV": 1.72, "top_and_bottom_have_opposite_spins": false}, "ground_state": {"method": "r²SCAN+U+rVV10", "program": "our DFT code", "energy_above_hull_meV_per_atom": 14, "magnetic_order": "ferromagnetic"}, "run_times": {"this_property": ["Our DFT code, r²SCAN+U+rVV10 single point with density of states (11 atoms, 5×5×5 k-mesh, 576-point k-mesh for the density of states, spin-polarised): 2.9 min on 16 vCPUs (Intel Xeon)."]}}